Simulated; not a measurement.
{"formula": "SrMgSi", "space_group": "P6_3/mmc", "property": "relaxed structure and formation energy", "method": {"name": "r²SCAN", "program": "dft", "known_error": "On alloys and other crystals with few anions or none in our tests, it missed measured formation enthalpies by 0.05 eV per atom and volumes by 1.5% on average. Its competing phases and elements may have used any of our builds. Put on one zero, their energies agreed within 0.13 meV per atom in nine of ten, but about one magnetic run in fifty ended in another state."}, "notes": ["A learned potential took the relaxation's first steps, and DFT finished it. No distortion of lower symmetry was looked for, except any that an order of spins or orbitals brings, so the crystal may be unstable against one.", "The hull is built from a list of measured and predicted phases of these elements, in the same method. Most of those were relaxed by a learned potential and then loosely by DFT, which in a few left the potential's cell as it was.", "The formation energy is relative to fcc Sr (ferromagnetic in r²SCAN, unlike the real metal; the moments lower that metal by about 8 meV per Sr atom), hcp Mg and diamond Si."], "caution": "Some of these results are doubtful; see the notes after them.", "values": {"formation_energy_eV_per_atom": -0.403, "energy_above_hull_meV_per_atom": 74, "cohesive_energy_eV_per_atom": 3.13, "band_gap_eV": 0.13, "gap_is_direct": false, "least_direct_gap_eV": 0.7, "density_g_per_cm3": 2.89, "volume_Å3_per_atom": 26.81, "magnetic_order": "none", "dimensions_of_bonding": 3, "is_polar": false, "nearest_neighbours_Å": {"Mg–Si": 2.67, "Sr–Mg": 3.44}, "neighbours": {"Sr": "6 Mg at 3.44 Å and 6 Si at 3.44 Å", "Mg": "3 Si at 2.67 Å and 6 Sr at 3.44 Å", "Si": "3 Mg at 2.67 Å and 6 Sr at 3.44 Å"}, "lowest_mixture_of_other_formulas": [{"formula": "Sr3Mg4Si4", "space_group": "Immm", "share_of_atoms": 0.786, "formation_energy_eV_per_atom": -0.417, "structure_is_from": "Alexandria"}, {"formula": "Sr2Si", "space_group": "Pnma", "share_of_atoms": 0.143, "formation_energy_eV_per_atom": -0.463, "structure_is_from": "the Materials Project"}, {"formula": "SrMg2", "space_group": "P6_3/mmc", "share_of_atoms": 0.071, "formation_energy_eV_per_atom": -0.111, "structure_is_from": "the Materials Project"}], "energy_above_that_mixture_meV_per_atom": -2}, "structure": {"cell": {"a": 4.623, "c": 8.689}, "sites": [["Sr", "2a", 0, 0, 0], ["Mg", "2c", "1/3", "2/3", 0.25], ["Si", "2d", "1/3", "2/3", 0.75]], "relaxed_in": "r²SCAN", "before_relaxation": {"source": "a calculated one from the Open Quantum Materials Database", "space_group": "P6_3/mmc", "cell": {"a": 4.64, "c": 8.539}, "sites": [["Sr", "2a", 0, 0, 0], ["Mg", "2c", "1/3", "2/3", 0.25], ["Si", "2d", "1/3", "2/3", 0.75]]}}, "notes_on_the_results": {"notes": ["With a gap as narrow as this crystal's, r²SCAN can put the wrong valley lowest, as it does in Ge.", "The crystal lies 74 meV per atom above another structure of this formula, one built by analogy with a form of BaMgSi, in space group P4/nmm. That structure has a formation energy of −0.477 eV per atom and 25.9 Å³ per atom, and is listed with 6 atoms in its primitive cell. On its own mesh of k-points, that structure's gap is zero in r²SCAN.", "Another structure of this formula, one from the Materials Project in space group Pnma, lies 62 meV per atom below the crystal.", "The relaxed crystal is itself among the listed phases, one built by analogy with a form of SrZnSi.", "No moments survive from a start with parallel spins.", "The band gap is indirect, from Γ to M. The least direct gap lies at Γ.", "In r²SCAN, a gap as narrow as this crystal's is often half the real one, or less."]}, "run_times": {"relaxation_and_ground_state": ["The learned potential PET-MAD, first guess at the structure, which DFT may not use (6 atoms): 14 s on 4 vCPUs (AMD EPYC).", "r²SCAN single point, 4 runs (6 atoms): from 8 s (81 k-points, light settings) to 18 s (75 k-points, spin-polarised) on 4 vCPUs (Intel Xeon), summing to 50 s.", "r²SCAN relaxation (6 atoms, 196 k-points, 5 steps): 17 s on 4 vCPUs (Intel Xeon).", "r²SCAN single point with band energies, 2 runs (6 atoms, 196 k-points): 13 s (bands at 8 k-points) and 14 s (bands at 76 k-points) on 4 vCPUs (Intel Xeon).", "Together these used 7.2 vCPU-minutes."]}}